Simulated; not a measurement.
{"formula": "SmCo3Ga2", "space_group": "P6/mmm", "property": "magnetic ground state among collinear orders", "method": {"name": "r²SCAN", "program": "our DFT code", "known_error": "On metals of V to Ni other than oxides and halides in our tests, it told rightly whether a magnet has a net moment or is an antiferromagnet in 82 of 96, made strong magnets' net moments 14% too large on average, and gave moments to 13 of 22 that have no magnetic order. Its competing phases and elements may have used any of our builds. Put on one zero, their energies agreed within 0.13 meV per atom in nine of ten, but about one magnetic run in fifty ended in another state."}, "notes": ["The moments are spins alone, and a site's is that within a sphere whose radius is about 0.4 of its atom's shortest bond.", "A label such as Sm1 counts that element's sites, in the structure's order.", "Sm is calculated as trivalent, with its 4f electrons held in the core, so their moment and levels are left out. Its PAW file is pslibrary's, regenerated with an added f projector that was set by agreement with VASP.", "r²SCAN puts the magnetic metals Cr, Fe and Co too low in energy beside many of their compounds, so one that has been made can seem unstable, most of all where that element is among its competing phases.", "Plain r²SCAN's moments in the antiferromagnetic metals that we tested were about right where the measured ones are large, but 1 to 2 μB too high where those are about 2 μB or less. Plain r²SCAN also gives moments, small or large, to many metals that have no magnetic order."], "caution": "Some of these results are doubtful; see the notes after them.", "structure": {"cell": {"a": 8.85, "c": 4.004}, "sites": [["Sm", "1a", 0, 0, 0], ["Sm", "2d", "1/3", "2/3", 0.5], ["Co", "3f", 0.5, 0, 0], ["Co", "6l", 0.184, 0.368, 0], ["Ga", "6k", 0.307, 0, 0.5]], "relaxed_in": "r²SCAN", "starting_structure": "a calculated one from the Materials Project"}, "values": {"magnetic_order_without_4f_moments": "antiferromagnetic", "kind_of_order_is_decided_in_this_method": true, "net_moment_without_4f_moments_μB_per_formula_unit": 0.0, "site_moments_without_4f_moments_μB": {"Sm1": [0.17, -0.17], "Co1": [1.85, -1.85], "Co2": [1.23, -1.23]}, "list_of_orders": [{"order": "the ground state's order (spins opposed in none of the Co1–Co2 pairs at 2.43 Å, none of the Co2–Co2 pairs at 3.96 Å, all of the Co1–Co1 pairs at 3.99 Å and all of the Co2–Co2 pairs at 3.99 Å)", "energy_meV_per_magnetic_atom": -19.8}, {"order": "parallel spins", "energy_meV_per_magnetic_atom": 0}, {"order": "spins opposed in 1/3 of the Co1–Co2 pairs at 2.43 Å, none of the Co2–Co2 pairs at 3.96 Å, all of the Co1–Co1 pairs at 3.99 Å and all of the Co2–Co2 pairs at 3.99 Å", "energy_meV_per_magnetic_atom": 12.4}]}, "ground_state": {"method": "r²SCAN", "program": "our DFT code", "energy_above_hull_meV_per_atom": 113}, "notes_on_the_results": {"notes": ["By their coarse meshes of k-points, the list's energies can be several meV off.", "Another structure of this formula, one built by analogy with a form of CeCo₃Ga₂, in space group P-62m, lies 20 meV per atom below the crystal.", "Spins are parallel out to 3.97 Å, and opposed in all of the Co1–Co1 pairs at 4.00 Å and in all of the Co2–Co2 pairs at 4.00 Å. The spins form alternating (001) layers, 4.0 Å apart.", "This is the lowest state found from 41 collinear starts. The list's distances and energies, per Co, are from rougher runs with fewer k-points, on the structure relaxed from parallel spins. With the two compared states relaxed and with the full k-points, this state lies 19.1 meV per Co below parallel spins. The list leaves out further states, from +21 up."]}}